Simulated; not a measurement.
{"formula": "SrPd2ZnAl", "space_group": "I-4m2", "property": "orbital make-up of the electronic states", "method": {"name": "r²SCAN, with Löwdin's projections of the states", "program": "our DFT code", "known_error": "In our tests on 61 crystals, our DFT code and VASP agreed within 0.05 eV on a centre and 1 point on a share nine times in ten, but another choice of orbitals often changes a share by 10 to 60% of itself, and typically moves a centre by 0.1 eV, or by 0.3 for an early metal's d and 0.7 for a metal's p."}, "notes": ["Our DFT code projects the states on free atoms' orbitals, made orthogonal by Löwdin's method, and our own script averages over energy, so counts and shares are approximate.", "A shell's centre is the mean energy of the middle 80% of its filled states, over all its element's atoms, and its marks are the means around their 10% and 90% points. Its count includes its share of the bonds, so a formally empty shell has one too.", "In our tests against measurement (in arXiv:1505.05245 and arXiv:2007.11150), r²SCAN put the d states of Zn and Cd 1.6 to 3.2 eV too high.", "Energies are from the Fermi level, and states are counted down to −12 eV, or −17 for Zn 3d and Al 3p. A shell may have gaps between its marks, so its centre is a mean and needn't be a level. Weight in a distant band can pull a mark far out, and the centre too.", "Densities of states are of both spins, and are converged to about 5%, except beside narrow peaks and in dips. Those at the Fermi level are averaged over about 0.1 eV, so beside a steep edge they take in its tail.", "The rest of the states lies in shells that aren't named, such as most elements' outer s, or in no orbital, as between the atoms. Most metals' empty p shells aren't projected on, so their neighbours' counts and shares take in part of that weight.", "The empty d shell of Sr is projected on for the shares, and not for the counts.", "The d shell of Sr is wide enough to take in part of the neighbours' states, so its weight at the Fermi level can be too high."], "structure": {"cell": {"a": 4.235, "c": 11.154}, "sites": [["Sr", "2a", 0, 0, 0], ["Pd", "4e", 0, 0, 0.3754], ["Zn", "2c", 0, 0.5, 0.25], ["Al", "2d", 0, 0.5, 0.75]], "relaxed_in": "r²SCAN", "starting_structure": "a calculated one from the Alexandria database"}, "values": {"filled_shells": {"Pd 4d": {"electrons_per_atom": 9.5, "centre_eV": -3.33, "lower_mark_eV": -4.5, "upper_mark_eV": -2.2}, "Zn 3d": {"electrons_per_atom": 10.0, "centre_eV": -7.38, "lower_mark_eV": -7.5, "upper_mark_eV": -7.0}, "Al 3p": {"electrons_per_atom": 2.4, "centre_eV": -3.02, "lower_mark_eV": -6.1, "upper_mark_eV": -0.3}}, "states_at_the_fermi_level_per_eV_per_atom": 0.39, "mean_states_per_eV_per_atom_in_ranges_from_the_fermi_level": {"−1.5 to 0 eV": 0.36, "−0.3 to 0 eV": 0.39, "0 to 0.3 eV": 0.44, "0 to 1.5 eV": 0.47}, "shares_at_the_fermi_level_percent": {"Al 3p": 30, "Sr 4d": 19, "Pd 4d": 18, "the rest": 32}, "states_at_the_fermi_level_per_eV_per_atom_of_its_element": {"Sr 4d": 0.38, "Pd 4d": 0.17, "Zn 3d": 0.008, "Al 3p": 0.59}}, "ground_state": {"method": "r²SCAN", "program": "our DFT code", "energy_above_hull_meV_per_atom": 68, "magnetic_order": "none"}, "notes_on_the_results": {"notes": ["Within 1.5 eV of the Fermi level the density of states, per eV and atom and averaged over about 0.1 eV, is highest (0.51) at +0.90 eV. Within 1.5 eV of the Fermi level it is lowest (0.31) at −0.80 eV."]}, "run_times": {"this_property": ["Our DFT code, r²SCAN single point with density of states, 2 runs (5 atoms, 9×9×9 k-mesh, 17×17×17 k-mesh for the density of states): 49 to 50 s each on 4 vCPUs (AMD EPYC).", "Of these, the runs added for the analysis of the shells (methods run: r²SCAN) used 3.3 vCPU-minutes.", "Of these, the runs added for the analysis of the Fermi level (methods run: r²SCAN) used 3.3 vCPU-minutes.", "A calculation may also rest on runs that weren't added for it."]}}